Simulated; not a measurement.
{"formula": "LiBSe3", "space_group": "P-1", "property": "band gap", "method": {"name": "HSE06, without phonons or spin–orbit coupling, but for the values that name the coupling", "program": "dft", "known_error": "In our tests on 150 semiconductors to which it gave 1 to 4 eV, HSE06 missed the measured gap by 0.3 eV on average, and was up to about 1 eV too narrow in ionic ones."}, "notes": ["Coordinates of k are in the reciprocal axes of the conventional cell."], "structure": {"cell": {"a": 4.84, "b": 6.761, "c": 7.3, "alpha": 100.28, "beta": 92.27, "gamma": 91.89}, "sites": [["Li", "2i", 0.229, 0.3033, 0.4342], ["B", "2i", 0.2268, 0.7567, 0.1737], ["Se", "2i", 0.0082, 0.0162, 0.8387], ["Se", "2i", 0.2632, 0.693, 0.4196], ["Se", "2i", 0.3767, 0.6261, 0.9432]], "relaxed_in": "r²SCAN", "starting_structure": "a calculated one from the Alexandria database"}, "values": {"band_gap_eV": 2.3, "gap_type": "indirect", "valence_top_at": "zone-boundary point k = (0.5, 0, −0.5)", "conduction_bottom_at": "zone-boundary point k = (0, 0.5, −0.5)", "least_direct_gap_eV": 2.39, "least_direct_gap_at": "zone-boundary point k = (0.5, 0, −0.5)", "band_gap_with_spin_orbit_eV": 2.3}, "ground_state": {"method": "r²SCAN", "program": "dft", "energy_above_hull_meV_per_atom": 54, "band_gap_eV": 1.65, "magnetic_order": "none"}, "notes_on_the_results": {"notes": ["Spin–orbit coupling doesn't change the gap in r²SCAN on this structure, and so is taken not to change HSE06's."]}, "run_times": {"this_property": ["HSE06 single point with band energies (10 atoms, 48 k-points, bands at 7 k-points): 29 s on 16 vCPUs (Intel Xeon).", "r²SCAN+SOC single point with band energies (10 atoms, 48 k-points, with a search for the band edges over many further k-points): 14 s on 16 vCPUs (Intel Xeon).", "Together these used 11 vCPU-minutes.", "Of these, the runs added for a study of the band edges with spin–orbit coupling (methods run: r²SCAN+SOC) used 3.7 vCPU-minutes.", "A calculation may also rest on runs that weren't added for it."]}}